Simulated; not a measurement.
{"formula": "FeSi4As4", "space_group": "P1", "property": "point defect", "of": {"defect": "N on As's site", "site": ["As", "1a", 0.7621, 0.6573, 0.5694]}, "method": {"name": "HSE06 supercell at one k-point, with the atoms held where r²SCAN left them after a search in PBEsol, and corrected for its size", "program": "VASP 6.6.1, with our DFT code for the band gap and the permittivities, and pydefect 0.10.1 for the correction"}, "notes": ["An electron that might trap itself beside it wasn't sought. Only the nearest neighbours are listed, so longer bonds may be left out.", "HSE06 may make the gap of a non-magnetic compound of Fe far too wide, as it does pyrite's by over 1 eV, so levels may lie nearer one edge or both than is given.", "The remaining notes are on the crystal's structure and ground state.", "r²SCAN puts the magnetic metals Cr, Fe and Co too low in energy beside many of their compounds, so one that has been made can seem unstable, most of all where that element is among its competing phases.", "The gap in r²SCAN is typically 20 to 30% too narrow, by our tests."], "caution": "Some of these results are doubtful; see the notes after them.", "structure": {"cell": {"a": 5.073, "b": 5.781, "c": 6.3, "alpha": 85.16, "beta": 68.42, "gamma": 70.17}, "sites": [["Fe", "1a", 0, 0, 0], ["Si", "1a", 0.2402, 0.3536, 0.4351], ["Si", "1a", 0.3345, 0.6206, 0.8926], ["Si", "1a", 0.6936, 0.7943, 0.2132], ["Si", "1a", 0.8551, 0.98, 0.7082], ["As", "1a", 0.1617, 0.0223, 0.3142], ["As", "1a", 0.3335, 0.2321, 0.7744], ["As", "1a", 0.6372, 0.4163, 0.1194], ["As", "1a", 0.7621, 0.6573, 0.5694]], "relaxed_in": "r²SCAN", "starting_structure": "a calculated one from the Alexandria database"}, "values": {"host_band_gap_eV": 1.75}, "ground_state": {"method": "r²SCAN", "program": "our DFT code", "energy_above_hull_meV_per_atom": 82, "magnetic_order": "none"}, "notes_on_the_results": {"notes": ["Charges from +2 to −2 were calculated, in a supercell of 54 atoms whose images lie 9.8 Å apart. There, at one mean-value k-point, away from Γ, VASP relaxed 19 defect structures with PBEsol, and then, with r²SCAN, the best at each charge that the defect held. A relaxation stops, often at its first step in the second functional, once it is predicted to gain under 4 meV more in the first or 8 meV in the second, and that gain is counted. One that runs out of steps may have up to 50 meV left. The size correction (after Kumagai and Oba) uses a static permittivity of 18 to 21 by axis. Of three sites it is on the one that is lowest at a charge of 0, by 0.11 and 0.23 eV in PBEsol. Its other charges were started only there, and on another site its levels may differ. Of the four sites that As has, only three were calculated.", "VASP then ran HSE06 on three of the defect's structures and on the perfect cell, with the atoms held. Those are the states that were stable in r²SCAN or might become so, and the hybrid hasn't tested any other charge. The valence-band top is the perfect cell's highest level, moved by r²SCAN's step from its k-point to the true top, and the gap of 1.7 eV is HSE06's by our DFT code.", "As the Fermi level rises through the gap, the defect's charge goes from 0 to −2. (0/−2) lies 1.58 eV above the valence-band top and 0.16 eV below the conduction-band bottom. It takes more than one electron at once (negative U), and there the charge −1 lies 0.11 eV higher. No positive state was found to be stable in the gap.", "Counting from the valence-band top, the study from r²SCAN's energies, in the same gap, has (0/−2) at 1.55 eV.", "At a charge of 0, it has 4 Si at 1.90 to 2.15 Å, where As had 4 Si at 2.35 to 2.43 Å. At a charge of −2, it has 3 Si at 1.81 Å, where As had 4 Si at 2.35 to 2.43 Å (of which 1 Si is now 3.00 Å away), and lies 0.7 Å off the site, and one Si atom has moved 1.0 Å towards the defect's site.", "That near the conduction-band bottom, and at so high a charge, (0/−2) may not lie in the gap at all, given the error of the correction for the cell's size."], "on_the_method": {"known_error": "This sort of defect wasn't checked systematically, but donors' levels deeper than 0.1 eV were 0.3 eV from measured ones on average, and anion vacancies' 0.5 eV."}}, "run_times": {"this_property": ["Our DFT code, r²SCAN single point (9 atoms, 75 k-points): 14 s on 4 vCPUs (AMD EPYC).", "Our DFT code, HSE06 single point with band energies (9 atoms, 120 k-points, bands at 8 k-points): 4.3 min on 16 vCPUs (AMD EPYC).", "Our DFT code, r²SCAN single point with band energies (9 atoms, 150 k-points, bands at 4 k-points): 14 s on 4 vCPUs (AMD EPYC).", "Our DFT code, r²SCAN DFPT Γ-point phonons, permittivity and Born charges with their ground state (9 atoms, 150 k-points, further k-points of its own for the field's response): 55 s on 16 vCPUs (AMD EPYC).", "pydefect, finite-size charge corrections, 17 runs: 2 to 3 s each on 4 vCPUs (AMD EPYC), summing to 39 s.", "Its runs, timed or not, include those on the perfect crystal, and the semilocal search for the defect's structures."]}}